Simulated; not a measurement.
{"formula": "C15H20Cl2SiZr", "space_group": "P-1", "property": "spin–orbit splittings at the band edges", "method": {"name": "r²SCAN with spin–orbit coupling", "program": "dft", "known_error": "In our tests on 11 semiconductors with no atom heavier than tellurium, r²SCAN's split-off energies were typically 5% under the measured ones (in Carrier and Wei, arXiv:cond-mat/0403409), while its gaps are usually too narrow, and its spin splittings have had only one test against measurement (Sakano et al., arXiv:1205.3005)."}, "notes": ["The bands, and so the gap, were made self-consistent with spin–orbit coupling, with no atom moved.", "The crystal has an inversion, which with time reversal keeps every level twofold, so no band's spins are split.", "Coordinates of k are in the reciprocal axes of the conventional cell.", "The remaining notes are on the crystal's structure and ground state.", "In a crystal of molecules, the gap in r²SCAN+rVV10 was typically 35 to 45% narrower than by G₀W₀ in our tests."], "values": {"r²SCAN_gap_without_the_coupling_eV": 3.08, "r²SCAN_gap_with_the_coupling_eV": 3.08, "valence_top_at": "zone-boundary point k = (0.5, 0, 0.5)", "conduction_bottom_at": "Γ", "valence_spin_splitting_meV": 0, "valence_spin_splitting_coefficient_α_eV_Å": 0, "conduction_spin_splitting_meV": 0, "conduction_spin_splitting_coefficient_α_eV_Å": 0}, "structure": {"cell": {"a": 7.726, "b": 9.766, "c": 12.232, "alpha": 73.42, "beta": 77.12, "gamma": 67.69}, "sites": [["Zr", "2i", 0.1575, 0.0292, 0.2489], ["Si", "2i", 0.251, 0.3336, 0.2536], ["C", "2i", 0.0056, 0.2853, 0.1289], ["C", "2i", 0.0327, 0.3086, 0.2328], ["C", "2i", 0.089, 0.7534, 0.6781], ["C", "2i", 0.1339, 0.7846, 0.8467], ["C", "2i", 0.1592, 0.2818, 0.8116], ["C", "2i", 0.1928, 0.8075, 0.7275], ["C", "2i", 0.2243, 0.4108, 0.381], ["C", "2i", 0.3563, 0.0193, 0.3858], ["C", "2i", 0.3703, 0.2456, 0.8116], ["C", "2i", 0.3512, 0.4348, 0.1161], ["C", "2i", 0.389, 0.1257, 0.2828], ["C", "2i", 0.4254, 0.3868, 0.7575], ["C", "2i", 0.4373, 0.8713, 0.364], ["C", "2i", 0.4814, 0.1179, 0.7522], ["C", "2i", 0.4849, 0.0391, 0.1978], ["H", "2i", 0.077, 0.3754, 0.8542], ["H", "2i", 0.0988, 0.7596, 0.5873], ["H", "2i", 0.0819, 0.3129, 0.0448], ["H", "2i", 0.1258, 0.3167, 0.7234], ["H", "2i", 0.1806, 0.8189, 0.9083], ["H", "2i", 0.1151, 0.1838, 0.8553], ["H", "2i", 0.1401, 0.5313, 0.3682], ["H", "2i", 0.1587, 0.3494, 0.4577], ["H", "2i", 0.2946, 0.862, 0.6817], ["H", "2i", 0.2726, 0.5567, 0.0988], ["H", "2i", 0.2802, 0.0472, 0.4667], ["H", "2i", 0.3637, 0.3981, 0.3975], ["H", "2i", 0.346, 0.4754, 0.8052], ["H", "2i", 0.3918, 0.4333, 0.6691], ["H", "2i", 0.3495, 0.3917, 0.0432], ["H", "2i", 0.3998, 0.2055, 0.9012], ["H", "2i", 0.4335, 0.7679, 0.4256], ["H", "2i", 0.4241, 0.6379, 0.2436], ["H", "2i", 0.4733, 0.9161, 0.8918], ["H", "2i", 0.4976, 0.4199, 0.1188], ["Cl", "2i", 0.0261, 0.8422, 0.3806], ["Cl", "2i", 0.2184, 0.9311, 0.077]], "relaxed_in": "r²SCAN+rVV10", "starting_structure": "a measured one from the Crystallography Open Database"}, "ground_state": {"method": "r²SCAN+rVV10", "program": "dft", "energy_above_hull_meV_per_atom": 93, "magnetic_order": "none"}, "notes_on_the_results": {"notes": ["Without the coupling, neither edge is a threefold level that lies clear of the other bands, so no split-off energy is given."]}, "run_times": {"this_property": ["r²SCAN single point, 2 runs (78 atoms): 13 s (12 k-points) and 44 s (60 k-points) on 16 vCPUs (Intel Xeon).", "r²SCAN single point with band energies, 2 runs (78 atoms, 12 k-points): 35 s (bands at 44 k-points) and 38 s (bands at 65 k-points) on 16 vCPUs (Intel Xeon).", "r²SCAN+SOC single point with band energies (78 atoms, 12 k-points, with a search for the band edges over many further k-points): 43 s on 16 vCPUs (Intel Xeon).", "Together these used 46 vCPU-minutes."]}}